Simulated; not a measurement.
{"formula": "Li3PaPu3S8", "space_group": "R-3m", "property": "relaxed structure and formation energy", "method": {"name": "r²SCAN", "program": "dft", "known_error": "On compounds of Pa to Cm in our tests, with or without rVV10, it missed over 50 measured formation enthalpies by 0.07 to 0.08 eV per atom and 147 volumes by 2.2% on average."}, "notes": ["A learned potential took the relaxation's first steps, and DFT finished it. No distortion of lower symmetry was looked for, except any that an order of spins or orbitals brings, so the crystal may be unstable against one.", "The values with spin–orbit coupling rest on a further run, with no atom moved and the spins started along c. All the others leave it out. With Pa to Cm we haven't tested the coupling's effect on the formation energy against measurement, and it can differ much between functionals and between programs.", "The hull is built from a list of measured and predicted phases of these elements, in the same method. Most of those were relaxed by a learned potential and then loosely by DFT, which in a few left the potential's cell as it was.", "In our tests the cohesive energies of Th to Cm missed by up to 1 eV per atom.", "The density takes Pu's mass number as 244.", "A label such as S1 counts that element's sites, in the structure's order.", "Our list of phases has no other structure of this formula, so none was compared.", "Few compounds of Pa have been made, so a missing competing phase is likelier than usual.", "A partly filled 5f shell has several states in r²SCAN, and a calculation can end in one that is up to 0.1 eV per atom above the lowest, with another gap and another ranking of the magnetic orders.", "The moments on protactinium and plutonium are the spins alone, without the orbital moment, which opposes the spin and is usually as large or larger. The real moments on protactinium and plutonium, and their order, may be quite different, or they may vanish. With five 5f electrons plutonium's real moment is about 1 μB at most, and with six it is zero, so a larger spin here doesn't mean a larger real moment.", "Protactinium and plutonium have no stable isotopes, so this crystal is radioactive.", "Its two gaps alone don't show whether spin–orbit coupling has inverted the bands.", "r²SCAN can choose the wrong magnetic order, or give one to a crystal that really has none."], "caution": "Some of these results are doubtful; see the notes after them.", "values": {"formation_energy_eV_per_atom": -1.906, "energy_above_hull_meV_per_atom": 33, "cohesive_energy_eV_per_atom": 4.87, "band_gap_eV": 0.13, "gap_is_direct": false, "least_direct_gap_eV": 0.19, "density_g_per_cm3": 5.93, "volume_Å3_per_atom": 23.16, "magnetic_order": "ferromagnetic", "kind_of_order_is_decided_in_this_method": false, "net_moment_μB_per_formula_unit": 16.0, "formation_energy_with_spin_orbit_eV_per_atom": -1.889, "band_gap_with_spin_orbit_eV": 0.06, "dimensions_of_bonding": 3, "is_polar": false, "nearest_neighbours_Å": {"Pa–S": 2.7, "Li–S": 2.77, "Pu–S": 2.79}, "neighbours": {"Li": "6 S (4 at 2.77 and 2 at 2.80 Å) [LiS₆ octahedron, angles 87 to 93°]", "Pa": "6 S at 2.70 Å [PaS₆ octahedron]", "Pu": "6 S (2 at 2.79 and 4 at 2.82 Å) [PuS₆ octahedron, angles 83 to 97°]", "S1": "3 Pu at 2.79 Å and 3 Li at 2.80 Å", "S2": "1 Pa at 2.70 Å, 2 Li at 2.77 Å and 2 Pu at 2.82 Å"}, "shortest_distances_of_other_pairs_Å": {"Li–Pa": 3.85, "Li–Pu": 3.85}, "lowest_mixture_of_other_formulas": [{"formula": "PaPu2S5", "space_group": "Pnma", "share_of_atoms": 0.533, "formation_energy_eV_per_atom": -2.109, "structure_is_by_analogy": true}, {"formula": "Li2S", "space_group": "Fm-3m", "share_of_atoms": 0.3, "formation_energy_eV_per_atom": -1.511, "structure_is_from": "the Materials Project"}, {"formula": "Pu2S3", "space_group": "Pnma", "share_of_atoms": 0.167, "formation_energy_eV_per_atom": -2.167, "structure_is_by_analogy": true}], "energy_above_that_mixture_meV_per_atom": 33}, "structure": {"cell": {"a": 8.108, "c": 18.306}, "sites": [["Li", "9d", 0.5, 0, 0.5], ["Pa", "3a", 0, 0, 0], ["Pu", "9e", 0.5, 0, 0], ["S", "6c", 0, 0, 0.2506], ["S", "18h", 0.1597, 0.8403, 0.0819]], "relaxed_in": "r²SCAN", "before_relaxation": {"source": "a calculated one from the Alexandria database", "space_group": "R-3m", "cell": {"a": 8.014, "c": 18.23}, "sites": [["Li", "9d", 0.5, 0, 0.5], ["Pa", "3a", 0, 0, 0], ["Pu", "9e", 0.5, 0, 0], ["S", "6c", 0, 0, 0.2513], ["S", "18h", 0.1603, 0.8397, 0.0817]]}}, "notes_on_the_results": {"notes": ["Through its 6 S, Li shares edges with 4 Li, 2 Pa and 4 Pu, and corners with 6 Pu. Through its 6 S, Pa shares edges with 6 Li and 6 Pu. Through its 6 S, Pu shares edges with 4 Li, 2 Pa and 4 Pu, and corners with 6 Li.", "The formation energy is relative to bcc Li, tetragonal Pa, distorted δ-Pu (not its usual form, antiferromagnetic in r²SCAN, unlike the real metal) and orthorhombic S₈.", "The magnetic order is undecided, since the lowest states are too close to rank with confidence.", "The band gap is indirect, from Γ to the zone-boundary point k = (0, 0.5, 1). Both edges of the gap belong to the majority spin. The least direct gap within one spin lies at a point near k = (0.29, 0, 0). r²SCAN puts the filled 5f levels of protactinium and plutonium too high and the empty ones too low, so the real gap may be much wider than r²SCAN's. Here k is in the reciprocal axes of the conventional cell."]}, "run_times": {"relaxation_and_ground_state": ["The learned potential PET-OMat, first guess at the structure, which DFT may not use (15 atoms): 9 s on 4 vCPUs (AMD EPYC).", "r²SCAN single point, 6 runs (15 atoms, spin-polarised): from 63 s (3×3×3 k-mesh) to 2.3 min (50 k-points, light settings) on 4 vCPUs (Intel Xeon), summing to 8.7 min.", "r²SCAN single point, 15 runs (spin-polarised): from 25 s (15 atoms, 128 k-points) to 4.5 min (60 atoms, 16 k-points, light settings) on 16 vCPUs, summing to 24 min.", "r²SCAN relaxation (15 atoms, 5×5×5 k-mesh, spin-polarised, 6 steps): 2.4 min on 16 vCPUs (Intel Xeon).", "r²SCAN single point with band energies, 3 runs (15 atoms, spin-polarised): from 33 s (128 k-points, bands at 60 k-points) to 69 s (128 k-points, bands at 39 k-points) on 16 vCPUs, summing to 2.6 min.", "r²SCAN+SOC single point with band energies, 2 runs (15 atoms, 50 k-points): 3.1 min (bands at 15 k-points) and 11 min (with a search for the band edges over many further k-points) on 16 vCPUs (Intel Xeon).", "Together these used 12 vCPU-hours."]}}